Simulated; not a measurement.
{"formula": "La2Zr2O5S2", "space_group": "I4/mmm", "property": "infrared spectrum", "method": {"name": "r²SCAN, from the harmonic vibrations at Γ and the Born charges", "program": "dft", "known_error": "In our tests of r²SCAN on 200 measured infrared and Raman lines of 41 crystals, half of the frequencies were within 1.6% and nine in ten within 7%, soft ones worst, but no intensity was compared with a measurement."}, "notes": ["By symmetry, the optical modes are 4A1g + B1g + 5Eg, seen in Raman spectra alone; 4A2u + 5Eu, seen in infrared spectra alone; and B2u, seen in neither.", "Only a few kinds of bond are examined in naming a mode's motion, so it may also stretch others.", "The lines are at their harmonic, transverse frequencies. Stability away from Γ wasn't calculated. Intensities are areas, averaged over directions and for a mole of the formula as it's written. A relative one has the largest as 100, and is null where symmetry forbids the line. Brackets give the direction of the field that is absorbed. Only the main shares of the kinetic energy are given.", "The remaining notes are on the crystal's structure and ground state.", "The gap in r²SCAN is typically 20 to 30% too narrow, by our tests."], "caution": "Some of these results are doubtful; see the notes after them.", "structure": {"cell": {"a": 4.043, "c": 24.228}, "sites": [["La", "4e", 0, 0, 0.3293], ["Zr", "4e", 0, 0, 0.0806], ["O", "2a", 0, 0, 0], ["O", "8g", 0, 0.5, 0.1031], ["S", "4e", 0, 0, 0.2044]], "relaxed_in": "r²SCAN", "starting_structure": "a calculated one from the Alexandria database"}, "values": {"infrared_active_lines": 9, "strongest_line_cm-1": 262, "its_intensity_km_per_mol": 3566, "total_intensity_km_per_mol": 13982, "highest_polar_longitudinal_frequency_cm-1": 945, "lines": [{"frequency_cm-1": 54, "symmetry": "Eg", "relative_intensity": null, "raman_active": true, "kinetic_energy": "La 51%, Zr 31%"}, {"frequency_cm-1": 125, "symmetry": "Eu (⊥ c)", "relative_intensity": 0, "raman_active": false, "kinetic_energy": "Zr 41%, La 36%, O 17%"}, {"frequency_cm-1": 127, "symmetry": "A1g", "relative_intensity": null, "raman_active": true, "kinetic_energy": "La 87%"}, {"frequency_cm-1": 136, "symmetry": "Eg", "relative_intensity": null, "raman_active": true, "kinetic_energy": "Zr 49%, La 40%"}, {"frequency_cm-1": 160, "symmetry": "A2u (∥ c)", "relative_intensity": 0, "raman_active": false, "kinetic_energy": "Zr 54%, La 31%"}, {"frequency_cm-1": 187, "symmetry": "Eu (⊥ c)", "relative_intensity": 0, "raman_active": false, "kinetic_energy": "O 90%"}, {"frequency_cm-1": 211, "symmetry": "Eu (⊥ c)", "relative_intensity": 48, "raman_active": false, "kinetic_energy": "S 83%, La 16%"}, {"frequency_cm-1": 226, "symmetry": "A2u (∥ c)", "relative_intensity": 38, "raman_active": false, "kinetic_energy": "S 68%, La 22%"}, {"frequency_cm-1": 231, "symmetry": "Eg", "relative_intensity": null, "raman_active": true, "kinetic_energy": "S 89%"}, {"frequency_cm-1": 260, "symmetry": "Eg", "relative_intensity": null, "raman_active": true, "kinetic_energy": "O 82%, Zr 15%"}, {"frequency_cm-1": 262, "symmetry": "Eu (⊥ c)", "relative_intensity": 100, "raman_active": false, "kinetic_energy": "O 82%, Zr 18%"}, {"frequency_cm-1": 267, "symmetry": "A1g", "relative_intensity": null, "raman_active": true, "kinetic_energy": "S 83%"}, {"frequency_cm-1": 282, "symmetry": "A1g", "relative_intensity": null, "raman_active": true, "kinetic_energy": "Zr 65%, O 19%"}, {"frequency_cm-1": 291, "symmetry": "B2u", "relative_intensity": null, "raman_active": false, "kinetic_energy": "O 100%"}, {"frequency_cm-1": 295, "symmetry": "B1g", "relative_intensity": null, "raman_active": true, "kinetic_energy": "O 100%"}, {"frequency_cm-1": 416, "symmetry": "A2u (∥ c)", "relative_intensity": 29, "raman_active": false, "kinetic_energy": "O 79%"}, {"frequency_cm-1": 504, "symmetry": "Eu (⊥ c)", "relative_intensity": 90, "raman_active": false, "kinetic_energy": "O 97%", "motion": "stretches Zr–O"}, {"frequency_cm-1": 504, "symmetry": "Eg", "relative_intensity": null, "raman_active": true, "kinetic_energy": "O 97%", "motion": "stretches Zr–O"}, {"frequency_cm-1": 508, "symmetry": "A1g", "relative_intensity": null, "raman_active": true, "kinetic_energy": "O 72%, Zr 26%"}, {"frequency_cm-1": 835, "symmetry": "A2u (∥ c)", "relative_intensity": 87, "raman_active": false, "kinetic_energy": "O 93%", "motion": "stretches Zr–O"}]}, "ground_state": {"method": "r²SCAN", "program": "dft", "energy_above_hull_meV_per_atom": 0, "magnetic_order": "none"}, "notes_on_the_results": {"notes": ["The second strongest line, at 504 cm⁻¹, is 90% as strong as the strongest, so a small error could make them change places.", "The Born charges, as means over directions and each element's atoms, are 3.90 for La, 5.73 for Zr, −2.87 for O and −2.45 for S. A line's dipole needn't follow from the mean Born charges, since their principal values run from −7.24 to −0.92 for O."]}, "run_times": {"this_property": ["r²SCAN DFPT Γ-point phonons, permittivity and Born charges with their ground state (11 atoms, 100 k-points, further k-points of its own for the field's response): 28 s on 16 vCPUs (AMD EPYC)."]}}